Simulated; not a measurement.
{"formula": "Mg2Si", "space_group": "Fm-3m", "property": "the elastic constants, and the bulk, shear and Young's moduli", "method": {"name": "small strains, starting from the crystal as relaxed in BEEF-vdW", "program": "VASP 6.6.1", "run_in": "BEEF-vdW", "as_run": ["VASP strained the relaxed crystal, in BEEF-vdW."], "in_general": "The cell is strained slightly along each independent direction, its atoms are relaxed, and the elastic constants are read from the stresses, in the ground state's own method and magnetic order. The moduli are Hill's means for a dense polycrystal at 0 K. They say how a perfect crystal gives at first, and nothing of when it yields or breaks. Our DFT code, VASP or ABINIT gives the forces and stresses, and our own scripts fit the constants to them. Outside our DFT code they also relax the atoms, and they correct VASP's stress for its cutoff."}, "notes": ["VASP strained the relaxed crystal, in BEEF-vdW."], "structure": {"cell": {"a": 6.367}, "sites": [["Mg", "8c", 0.25, 0.25, 0.25], ["Si", "4a", 0, 0, 0]], "relaxed_in": "BEEF-vdW", "starting_structure": "a measured one from the Crystallography Open Database"}, "values": {"bulk_modulus_in_GPa": 51, "shear_modulus_in_GPa": 48, "Young's_modulus_in_GPa": 109}, "notes_on_the_results": {"notes": ["Elastic constants in GPa (atoms relaxed under strains of about 1%): C₁₁ = 114, C₁₂ = 19.9, C₄₄ = 48.1.", "A polycrystal, by Hill's mean: bulk modulus 51.2 GPa, shear modulus 47.7 GPa, Young's modulus 109 GPa, Poisson's ratio 0.14."]}, "run_times": {"this_calculation": ["The learned potential PET-OMat, finite-difference Hessian to precondition DFT's relaxation, 2 runs (3 atoms): 8 s each on 4 vCPUs (AMD EPYC).", "VASP, BEEF-vdW relaxation in a fixed cell for the elastic constants, 2 runs (3 atoms, 9×9×9 k-mesh): 45 s (2 steps) and 75 s (3 steps) on 16 vCPUs.", "Together these used 33 vCPU-minutes."]}}